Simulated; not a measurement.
{"formula": "Ba4PtSeBr2", "space_group": "P2/m", "property": "magnetic ground state among collinear orders", "method": {"name": "r²SCAN+rVV10", "program": "dft", "known_error": "On metals with no moment on V to Ni or in an f shell in our tests, it told rightly whether a magnet has a net moment or is an antiferromagnet in 4 of 7, gave moments to 7 of 18 that have no magnetic order, and made weak magnets' moments several times too large. Its competing phases and elements may have used any of our builds. Put on one zero, their energies agreed within 0.13 meV per atom in nine of ten, but about one magnetic run in fifty ended in another state."}, "notes": ["The moments are spins alone, and a site's is that within a sphere whose radius is about 0.4 of its atom's shortest bond.", "A label such as Ba1 counts that element's sites, in the structure's order.", "The values with spin–orbit coupling rest on a further run, with no atom moved and the spins started along c. All the others leave it out.", "The polarisation is averaged over about 0.1 eV."], "caution": "Some of these results are doubtful; see the notes after them.", "structure": {"cell": {"a": 8.208, "b": 4.531, "c": 8.269, "beta": 108.43}, "sites": [["Ba", "2m", 0.2501, 0, 0.7728], ["Ba", "2n", 0.2227, 0.5, 0.2134], ["Pt", "1a", 0, 0, 0], ["Se", "1e", 0.5, 0.5, 0], ["Br", "1f", 0, 0.5, 0.5], ["Br", "1g", 0.5, 0, 0.5]], "relaxed_in": "r²SCAN+rVV10", "starting_structure": "a calculated one from the Alexandria database"}, "values": {"magnetic_order": "ferromagnetic", "kind_of_order_is_decided_in_this_method": false, "net_moment_μB_per_formula_unit": 1.59, "magnetisation_T": 0.064, "site_moments_μB": {"Ba1": 0.07, "Ba2": 0.09}, "spin_polarisation_at_fermi_level_percent": 45, "with_spin_orbit": {"net_spin_moment_μB_per_formula_unit": 1.44}, "without_it_on_the_same_k_points": {"net_spin_moment_μB_per_formula_unit": 1.51}, "list_of_orders": [{"order": "parallel spins", "energy_meV_per_magnetic_atom": 0}, {"order": "no moments", "energy_meV_per_magnetic_atom": 25}]}, "ground_state": {"method": "r²SCAN+rVV10", "program": "dft", "energy_above_hull_meV_per_atom": 37}, "notes_on_the_results": {"notes": ["By their coarse meshes of k-points, the list's energies can be several meV off.", "The magnetic order is undecided, since a rougher run with opposed spins, which are slight within the atomic spheres, ended near or below parallel spins and wasn't followed up. The values are for the lowest of the other states. DFT often gives a metal weak moments that the real one lacks, so this one's may not be real.", "No state is clearly lower than this one, of those found from seven collinear starts. The list's distances and energies, per Ba, are from rougher runs with fewer k-points, on the structure relaxed from parallel spins. With the two compared states relaxed and with the full k-points, the best other state lies 4.4 meV per Ba higher. Most of the moment lies outside the spheres of the atoms that count as magnetic, so these energies aren't couplings between those atoms' spins. One rougher run, whose opposed spins are slight within the atomic spheres, ended 0.3 meV per Ba above parallel spins, and isn't counted among the other states. So parallel spins may lead by less or not at all.", "It isn't a half-metal: the minority spin has a gap of 2.47 eV, but the Fermi level lies 0.28 eV above it."]}}